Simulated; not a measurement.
{"formula": "K2UB2O7", "space_group": "C2/c", "property": "spin–orbit splittings at the band edges", "method": {"name": "r²SCAN with spin–orbit coupling", "program": "dft", "known_error": "In our tests on 11 semiconductors with no atom heavier than tellurium, r²SCAN's split-off energies were typically 5% under the measured ones (in Carrier and Wei, arXiv:cond-mat/0403409), while its gaps are usually too narrow, and its spin splittings have had only one test against measurement (Sakano et al., arXiv:1205.3005)."}, "notes": ["The bands, and so the gap, were made self-consistent with spin–orbit coupling, with no atom moved.", "The crystal has an inversion, which with time reversal keeps every level twofold, so no band's spins are split.", "Coordinates of k are in the reciprocal axes of the conventional cell.", "The remaining notes are on the crystal's structure and ground state.", "Where empty 5f levels set the gap, that in r²SCAN can be far narrower than a hybrid functional's, and we haven't tested it against measurement.", "With spin–orbit coupling a gap in r²SCAN is usually too narrow, so it needn't be nearer the real one than the gap without."], "caution": "Some of these results are doubtful; see the notes after them.", "values": {"r²SCAN_gap_without_the_coupling_eV": 2.5, "r²SCAN_gap_with_the_coupling_eV": 2.33, "valence_top_at": "Γ", "conduction_bottom_at": "zone-boundary point k = (0.5, 0.5, −0.5)", "valence_spin_splitting_meV": 0, "valence_spin_splitting_coefficient_α_eV_Å": 0, "conduction_spin_splitting_meV": 0, "conduction_spin_splitting_coefficient_α_eV_Å": 0}, "structure": {"cell": {"a": 12.169, "b": 5.169, "c": 12.236, "beta": 112.71}, "sites": [["K", "8f", 0.1026, 0.2243, 0.6585], ["U", "4c", 0.25, 0.25, 0], ["B", "8f", 0.0777, 0.2511, 0.3578], ["O", "4e", 0, 0.1452, 0.25], ["O", "8f", 0.1063, 0.4949, 0.8681], ["O", "8f", 0.1211, 0.0787, 0.4492], ["O", "8f", 0.2003, 0.3273, 0.1209]], "relaxed_in": "r²SCAN", "starting_structure": "a calculated one from the Open Quantum Materials Database"}, "ground_state": {"method": "r²SCAN", "program": "dft", "energy_above_hull_meV_per_atom": 0, "magnetic_order": "none"}, "notes_on_the_results": {"notes": ["Without the coupling, the valence edge at Γ has three levels within 276 meV. With it, the second pair of levels there lies 131 meV lower than the first, and the third 374 meV lower. The closest fit to one threefold level has a split-off energy of 228 meV. That doesn't count as a value, since without the coupling another level lies only 233 meV beyond them, and may be among those pairs.", "Without the coupling, the conduction edge isn't a threefold level that lies clear of the other bands, so it gets no split-off energy."]}, "run_times": {"this_property": ["r²SCAN+SOC single point with band energies (24 atoms, 30 k-points, with a search for the band edges over many further k-points): 39 s on 16 vCPUs (Intel Xeon)."]}}